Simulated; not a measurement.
{"formula": "Pd6GaSb2", "space_group": "P-62m", "property": "optical response and colour of a metal", "method": {"name": "r²SCAN", "program": "dft", "known_error": "In our tests on 21 metals, its reflectance near 633 nm missed the measured one by 4 percentage points in the median, but by 19 to 28 in copper, TiN and AuAl₂, and in an earlier test by 38 in VN."}, "notes": ["The spectrum is that of independent particles, without local fields or spin–orbit coupling. The free electrons' damping isn't calculated, but taken as 0.1 eV. The transitions between bands are smeared by 0.1 eV, and their lifetimes, which would smooth peaks and dips, are left out.", "A reflectance is a flat surface's at normal incidence, and the colour is that of its mirror reflection in daylight. They and ε are means over polarisations. The film is free-standing and has that mean ε, and the sunlight is AM1.5G. The sphere is far smaller than the wavelength, and a value for a range is a mean over photon energy. The dip is the lowest clear local minimum from 390 to 750 nm, and its place is only rough.", "The lowest plasmon is taken as the first energy at which ε₁ rises through zero with an ε₂ under 2, or under 5 if that zero is sharp. The strongest peak of energy loss can lie far higher. Over 8 eV ε₁ often grazes zero, so the plasmon can be many eV wide, and another zero could have counted. Its energy hasn't been tested against measurement."], "structure": {"cell": {"a": 7.063, "c": 3.436}, "sites": [["Pd", "3f", 0.3809, 0, 0], ["Pd", "3g", 0.7376, 0, 0.5], ["Ga", "1a", 0, 0, 0], ["Sb", "2d", "1/3", "2/3", 0.5]], "relaxed_in": "r²SCAN", "starting_structure": "a calculated one from the Alexandria database"}, "values": {"unscreened_plasma_energy_of_free_electrons_eV": 3.84, "least_unscreened_plasma_energy_over_polarisations_eV": 3.76, "polarisation_of_plasmon_and_onset": "none, as they are those of the mean ε", "lowest_plasmon_eV": 14.53, "interband_onset_eV": null, "reflectance_percent": {"450 nm": 53, "550 nm": 61, "633 nm": 60, "650 nm": 59}, "permittivity_at_633_nm": {"ε1": -1.2, "ε2": 28}, "dip_in_reflectance": {"wavelength_nm": 740, "reflectance_percent": 56}, "interband_ε2": {"0.5 eV": 52, "0.75 eV": 43, "1 eV": 31, "1.25 eV": 26, "1.5 eV": 28, "2 eV": 27, "3 eV": 11, "5 eV": 6.9}, "plasmonic_quality_−ε1/ε2_at_633_nm": 0.04, "colour_CIELAB": {"L*": 82, "a*": -3, "b*": 7, "C*": 7}, "sunlight_absorbed_by_an_opaque_piece_percent": 41, "daylight_through_a_10_nm_film_percent": 20, "width_of_hyperbolic_range_eV": 0.0, "absorption_of_a_small_sphere_in_water_um2_per_um3": {"400 to 700 nm": 17, "700 to 1350 nm": 4.8}, "mean_interband_ε2_from_800_to_2500_nm": 34}, "ground_state": {"method": "r²SCAN", "program": "dft", "energy_above_hull_meV_per_atom": 0, "magnetic_order": "none"}, "notes_on_the_results": {"notes": ["The free electrons' plasma energy is 3.84 eV (3.8 across c and 4.0 along c). The mean ε₁ first rises through zero at 1.06 eV, but with an ε₂ of 31 that is too damped to count as a plasmon. The lowest zero that is sharp, or has little loss, is the plasmon at 14.53 eV.", "The mean ε₂ of the transitions between bands is already over 1 at 0.3 eV, the lowest energy that is looked at, so no onset is given. A clear window, in which it stays under 1 just above the plasmon, is looked for only where the plasmon lies under 5 eV.", "At 633 nm, by axis, ε is 0.50 + 30i across c and −4.6 + 24i along c.", "The absorption of a small sphere of it in water has no strong, clear peak between 0.5 and 5 eV, but rises to 66 μm² per μm³ by 5 eV. The sphere's plasmon needs ε₁ near −3.5 and a small ε₂.", "From 1.41 eV to 1.97 eV, ε₁ is negative for one polarisation and positive for another, and that is the widest of several such stretches. But to count as hyperbolic it has to be larger in size than ε₂ in both, and no such range is 0.05 eV wide. Within that stretch it comes nearest at 1.88 eV, where ε is 3.1 + 31i across c and −2.8 + 25i along c."]}, "run_times": {"this_property": ["r²SCAN single point with independent-particle optics (9 atoms, 468 k-points, 152 bands, k·p interpolation between the k-points): 2.0 min on 4 vCPUs (AMD EPYC)."]}}